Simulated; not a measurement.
{"formula": "V6F13", "space_group": "P-1", "property": "refractive index and optical absorption", "method": {"name": "r²SCAN+U by independent particles, moved to HSE06's gap, without excitons, local fields, phonons or spin–orbit coupling", "program": "dft", "known_error": "Our tests don't cover a spectrum that fails its checks."}, "notes": ["HSE06 can hold up moments and open a false gap in a compound that is really a metal, as many with one d electron or a mixed valence are.", "Coordinates of k are in the reciprocal axes of the conventional cell.", "The remaining notes are on the crystal's structure and ground state.", "In our tests on five chlorides and bromides, the gap in r²SCAN with a U was up to 1.5 eV too narrow. We have tested no fluoride, whose gap may be several eV too narrow.", "r²SCAN+U can choose the wrong magnetic order, or give one to a crystal that really has none."], "caution": "Some of these results are doubtful; see the notes after them.", "structure": {"cell": {"a": 7.879, "b": 7.978, "c": 10.214, "alpha": 71.18, "beta": 75.88, "gamma": 62.35}, "sites": [["V", "2i", 0.0403, 0.0824, 0.2517], ["V", "2i", 0.1377, 0.2781, 0.5028], ["V", "2i", 0.2193, 0.4297, 0.0183], ["V", "2i", 0.2492, 0.4886, 0.731], ["V", "2i", 0.315, 0.6434, 0.2488], ["V", "2i", 0.4227, 0.8448, 0.4964], ["F", "2i", 0.0276, 0.7233, 0.6259], ["F", "2i", 0.0524, 0.4198, 0.8913], ["F", "2i", 0.1124, 0.5569, 0.3882], ["F", "2i", 0.1044, 0.8787, 0.1543], ["F", "2i", 0.1665, -0.003, 0.6117], ["F", "2i", 0.1803, 0.6791, 0.8556], ["F", "2i", 0.23, 0.1807, 0.1353], ["F", "2i", 0.2596, 0.8426, 0.3643], ["F", "2i", 0.3159, 0.2865, 0.6198], ["F", "2i", 0.3526, 0.4797, 0.1262], ["F", "2i", 0.3987, 0.1276, 0.3966], ["F", "2i", 0.45, 0.306, 0.8726], ["F", "2i", 0.4706, 0.567, 0.6219]], "relaxed_in": "r²SCAN+U (U = 1 eV on V)", "starting_structure": "a calculated one from the Materials Project"}, "values": {"refractive_index_at_589_nm": null, "onset_of_direct_absorption_at_1_per_μm_eV": null}, "ground_state": {"method": "r²SCAN+U", "program": "dft", "energy_above_hull_meV_per_atom": 66, "magnetic_order": "ferrimagnetic", "kind_of_order_is_decided_in_this_method": false}, "notes_on_the_results": {"notes": ["The unshifted direct gap is under 0.15 eV. The dipoles grow as one over that gap, and a shift doesn't shrink them, so the absorption near the edge can be far too high. So none of the figures in these notes is given as a value.", "Optical spectrum by independent particles, in the DFT code with r²SCAN+U, without excitons, local fields, phonons or spin–orbit coupling. Every transition is moved up by 0.24 eV, which makes the least direct gap 0.37 eV, as in HSE06. That is also its band gap.", "The transition across r²SCAN+U's least direct gap, at the zone-boundary point k = (0, 0.5, 0.5), is weak: its Kane energy 2|p|²/m is 0.03 eV, as a mean over polarisations. Both ends of the gap are degenerate there, and the Kane energy is for one state at one end, summed over those at the other. If their numbers differ, that one state is at the end with fewer. No transition at that point up to 3.0 eV higher has a mean Kane energy of 1 eV. But absorption is strong just above that gap, from transitions at other k-points, so this one doesn't describe the edge, which is given no Kane energy.", "Averaged over polarisations, absorption reaches 1 per μm (10⁴ cm⁻¹) at 0.37 eV, which is at the band gap of 0.37 eV, and 10 per μm at 0.37 eV. At 589 nm (2.10 eV) there is none.", "Some polarisation reaches 1 per μm at 0.37 eV, and at 0.65 eV all of them do, a spread of 0.28 eV. The first polarisation lies at 11° from b and the last nearly perpendicular to the ab plane, 81° apart.", "Up to 7 eV, the mean ε₂, smoothed by 0.1 eV, has a peak of 0.49 at 4.3 eV.", "With the ions held, the mean permittivity is 9.38 in the static limit, for a long-wave index of 3.06 and a birefringence of 2.722. At 589 nm the mean refractive index is 1.41 (1.27 at 17° from b, 1.43 nearly perpendicular to the ab plane and 1.52 at 44° from a), with a birefringence of 0.258. That photon's energy lies above the direct gap, so the index there is the real part of a complex one, and can change fast with the wavelength. The mean index rises by 0.1164 from 656 to 486 nm, for an Abbe number of 3.5, which doesn't count, since the crystal absorbs at or near those wavelengths.", "Sunlight (AM1.5G) offers 67.4 mA/cm² above the band gap of 0.37 eV, of which a film 500 nm thick on a mirror, with no reflection at its front, absorbs 33.2. With only the radiative loss of a perfect absorber with that gap, the film's efficiency would be 3.4%.", "The shift exceeds the gap that it corrects, so the strength of the absorption near the edge is uncertain. In a magnet one shift for all transitions is crude, and those within an ion's own shell, which colour many such crystals, are missing.", "The remaining notes are on the crystal's structure and ground state.", "The magnetic order is undecided, since the lowest states are too close to rank with confidence."]}, "run_times": {"this_property": ["HSE06 single point with band energies, 3 runs (38 atoms, 18 k-points, spin-polarised): from 2.6 min to 2.9 min (both of those: bands at 6 k-points) on 32 vCPUs (Intel Xeon), summing to 8.2 min.", "PBEsol+U single point, 2 runs (38 atoms, 8 k-points, spin-polarised): 51 to 60 s each on 4 vCPUs (Intel Xeon).", "PBEsol+U search for the lowest filling of the orbitals (38 atoms, 8 k-points, spin-polarised, light settings): 4.0 min on 16 vCPUs (Intel Xeon).", "r²SCAN+U single point with independent-particle optics (38 atoms, 80 k-points, 40-point k-mesh for the optics, 348 bands, k·p interpolation between the k-points, spin-polarised): 5.1 min on 16 vCPUs (Intel Xeon).", "r²SCAN+U single point with independent-particle optics (38 atoms, 80 k-points, 1 k-point for the optics, 104 empty bands, spin-polarised): 9.9 min on 16 vCPUs (Intel Xeon).", "Together these used 9.6 vCPU-hours."]}}